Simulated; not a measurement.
{"formula": "AuIn2", "space_group": "Fm-3m", "property": "the elastic constants, and the bulk, shear and Young's moduli", "method": {"name": "small strains, starting from the crystal as relaxed in r²SCAN+D4", "program": "our DFT code", "run_in": "r²SCAN+D4", "as_run": ["Our DFT code strained the relaxed crystal, in r²SCAN+D4."], "in_general": "The cell is strained slightly along each independent direction, its atoms are relaxed, and the elastic constants are read from the stresses, in the ground state's own method and magnetic order. The moduli are Hill's means for a dense polycrystal at 0 K. They say how a perfect crystal gives at first, and nothing of when it yields or breaks. Our DFT code, VASP or ABINIT gives the forces and stresses, and our own scripts fit the constants to them. Outside our DFT code they also relax the atoms, and they correct VASP's stress for its cutoff."}, "notes": ["Our DFT code strained the relaxed crystal, in r²SCAN+D4."], "values": {"bulk_modulus_in_GPa": 72, "shear_modulus_in_GPa": 23, "Young's_modulus_in_GPa": 62}, "structure": {"cell": {"a": 6.543}, "sites": [["Au", "4a", 0, 0, 0], ["In", "8c", 0.25, 0.25, 0.25]], "relaxed_in": "r²SCAN+D4", "starting_structure": "a measured one from the Crystallography Open Database"}, "notes_on_the_results": {"notes": ["Elastic constants in GPa (atoms relaxed under strains of about 2%): C₁₁ = 97.9, C₁₂ = 59.7, C₄₄ = 25.7.", "A polycrystal, by Hill's mean: bulk modulus 72.4 GPa, shear modulus 22.8 GPa, Young's modulus 61.9 GPa, Poisson's ratio 0.36.", "A scan of these strained cells with the program dftd4 found no sharp step in D4."]}, "run_times": {"this_calculation": ["Our DFT code, r²SCAN+D4 relaxation in a fixed cell for the elastic constants, 2 runs (3 atoms, 16×16×16 k-mesh): 20 s (3 steps) and 30 s (4 steps) on 16 vCPUs (AMD EPYC).", "Our DFT code, r²SCAN+D4 relaxation in a fixed cell for the elastic constants (3 atoms, 16×16×16 k-mesh, 1 step): 9 s on 4 vCPUs (Intel Xeon).", "dftd4, D4 dispersion coefficients under strain (3 atoms): 1 s on 4 vCPUs (AMD EPYC).", "Together these used 14 vCPU-minutes."]}}